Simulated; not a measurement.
{"formula": "SrHAt", "space_group": "P4/nmm", "property": "refractive index and optical absorption", "method": {"name": "r²SCAN with spin–orbit coupling, by independent particles, with the shift that would give HSE06's gap without the coupling, and without excitons, local fields or phonons", "program": "dft", "known_error": "In our tests it missed 15 measured gaps of compounds of Tl, Pb or Bi by 0.4 eV on average, mostly too low, and eight refractive indices were 4% too high."}, "notes": ["Each transition is smeared by 0.1 eV, which limits how well an onset is placed.", "Local fields would lower the index and the absorption most for light polarised perpendicular to its layers. In our tests on four layered semiconductors, that index less the one within the layers was 0.2 to 0.6 too high, so a large birefringence may be half the real one, and a small one many times too small or of the wrong sign.", "The onsets rest on HSE06's gap, which is too narrow in such halides, and leave out excitons, which lower a real edge and so take back part of that error. In our tests on five, that gap lay from 1.5 eV under the measured edge of absorption to 0.3 above it.", "The remaining notes are on the crystal's structure and ground state.", "Nearly all the compounds of At from which the hull is built are copies of like elements' compounds, so a missing competing phase is likelier than usual.", "Spin–orbit coupling, left out unless a result names it, is strong in At. In our r²SCAN tests it raised four astatides' formation energies by 0.2 eV per At atom, lowered KAtF₄'s by as much, and narrowed the astatides' gaps by up to 0.9 eV.", "The gap in r²SCAN+rVV10 is typically 20 to 30% too narrow, by our tests.", "With spin–orbit coupling a gap in r²SCAN+rVV10 is usually too narrow, so it needn't be nearer the real one than the gap without."], "structure": {"origin_choice": 2, "cell": {"a": 4.338, "c": 8.863}, "sites": [["Sr", "2c", 0.25, 0.25, 0.1434], ["H", "2a", 0.75, 0.25, 0], ["At", "2c", 0.25, 0.25, 0.6717]], "relaxed_in": "r²SCAN+rVV10", "starting_structure": "a guess, made by putting other elements into another crystal's structure, with its cell estimated from like compounds, by learned potentials and a fit to DFT's volumes"}, "values": {"refractive_index_at_long_wavelengths": 2.17, "electronic_permittivity": 4.71, "refractive_index_at_589_nm": 2.29, "refractive_index_at_589_nm_by_polarisation": {"across c": 2.28, "along c": 2.31}, "birefringence_at_long_wavelengths": 0.004, "birefringence_at_589_nm": 0.027, "abbe_number": 13, "onset_of_direct_absorption_at_1_per_μm_eV": 3.33, "onset_above_band_gap_eV": 0.33, "onset_of_direct_absorption_at_10_per_μm_eV": 3.79, "direct_absorption_at_589_nm_per_μm": 0, "efficiency_of_an_ideal_solar_cell_0.5_μm_thick_by_direct_absorption_percent": 1.9}, "ground_state": {"method": "r²SCAN+rVV10", "program": "dft", "energy_above_hull_meV_per_atom": 0, "magnetic_order": "none"}, "notes_on_the_results": {"notes": ["Every transition is moved up by 0.19 eV, which without the coupling would make the least direct gap 3.88 eV, as in HSE06. The coupling narrows r²SCAN's least direct gap by 0.63 eV, to 3.07 eV, which the shift makes 3.25 eV. It narrows r²SCAN's band gap by 0.63 eV, and the same change turns the 3.64 eV in HSE06 into 3.00 eV.", "Some polarisation reaches 1 per μm at 3.27 eV, and at 3.49 eV all of them do, a spread of 0.22 eV. By axis, it is first reached at 3.49 eV across c and 3.27 eV along c.", "Up to 10 eV, the mean ε₂, smoothed by 0.1 eV, has peaks of 7.3 at 4.8 eV and 7.0 at 5.5 eV.", "Sunlight (AM1.5G) offers 1.8 mA/cm² above the band gap of 3.00 eV, of which a film 500 nm thick on a mirror, with no reflection at its front, absorbs 0.8 by direct transitions. With only the radiative loss of a perfect absorber with that gap, a film's efficiency would be 1.9%.", "Without the coupling, by the same functional and shift, absorption would reach 1 per μm at 3.96 eV, which is 0.32 eV above its band gap of 3.64 eV; the spread between polarisations would be 0.45 eV; the index at 589 nm would be 2.22; the Abbe number would be 16.7; a film's efficiency would be 0.1%."]}, "run_times": {"this_property": ["r²SCAN single point, 2 runs (6 atoms): 6 s (64 k-points) and 13 s (216 k-points) on 4 vCPUs (Intel Xeon).", "r²SCAN single point with band energies, 2 runs (6 atoms, 64 k-points): 5 s (bands at 20 k-points) and 12 s (bands at 59 k-points) on 4 vCPUs.", "HSE06 single point with band energies (6 atoms, 75 k-points, bands at 3 k-points): 18 s on 16 vCPUs (Intel Xeon).", "r²SCAN+SOC single point with band energies (6 atoms, 64 k-points, with a search for the band edges over many further k-points): 47 s on 16 vCPUs (Intel Xeon).", "r²SCAN+SOC single point with independent-particle optics (6 atoms, 128 k-points, 16,000-point k-mesh for the optics, 82 empty bands): 11 min on 32 vCPUs (AMD EPYC).", "r²SCAN single point with independent-particle optics (6 atoms, 128 k-points, 16,000-point k-mesh for the optics, 41 empty bands): 3.9 min on 16 vCPUs (Intel Xeon).", "r²SCAN single point with independent-particle optics (6 atoms, 100 k-points, 41 empty bands, k·p interpolation between the k-points): 86 s on 4 vCPUs (Intel Xeon).", "Together these used 7.3 vCPU-hours."]}}